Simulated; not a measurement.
{"formula": "PdAuZn2", "space_group": "P4/mmm", "property": "surface energy and work function", "of": {"face": "(1 0 0)", "termination": "half a plane of Zn, with PdAu at 1.56 Å beneath it as cut"}, "method": {"name": "r²SCAN on a slab", "program": "dft", "known_error": "In our r²SCAN tests, work functions were 0.2 eV too low on average and up to 0.7 (37 faces of 16 crystals), and five elements' mean surface energies within 21% of measurement; compounds' are untested."}, "notes": ["The surface stress is rough: in our test on one face of a metal, it went from 0.8 to 1.9 N/m with the mesh and the thickness.", "The cut leaves half of one plane on each side, and a face that ends in a whole plane can have very different values.", "The cut breaks 21.1 Au–Zn (2.73 Å), 21.1 Pd–Zn (2.63 Å), 21.1 Zn–Zn (3.12 Å) and 5.3 Au–Au (3.12 Å) bonds per nm², for the two new faces together.", "The slab is bare and stoichiometric. A learned potential (PET-OMat) chose its cut and starting positions, from which r²SCAN relaxed it. A reconstruction may have been missed, and no other thickness was tried.", "The values leave out spin–orbit coupling."], "caution": "The crystal's structure or ground state is in some doubt; see the notes after the results.", "values": {"surface_energy_J_per_m2": 1.31, "work_function_eV": 4.1, "tensile_surface_stress_averaged_over_directions_N_per_m": 1.3, "outer_atoms_move_out_from_slab_middle_A": {"Zn": -0.33}}, "structure": {"cell": {"a": 3.121, "c": 6.069}, "sites": [["Pd", "1a", 0, 0, 0], ["Au", "1b", 0, 0, 0.5], ["Zn", "2h", 0.5, 0.5, 0.2363]], "relaxed_in": "r²SCAN", "starting_structure": "a calculated one from the Alexandria database", "slab": {"atoms": 40, "thickness_A": 15.6, "surface_cell": {"a": 6.07, "b": 6.24, "gamma": 90.0}}}, "ground_state": {"method": "r²SCAN", "program": "dft", "energy_above_hull_meV_per_atom": 9, "magnetic_order": "none"}, "notes_on_the_results": {"notes": ["The remaining notes are on the crystal's structure and ground state.", "Learned potentials relaxed some other structures of this formula and put them higher, and DFT didn't calculate them, so one may still be lower."]}, "run_times": {"this_property": ["The learned potential PET-OMat, first guess at the structure, which DFT may not use (4 atoms): 8 s on 4 vCPUs (AMD EPYC).", "The learned potential PET-OMat, screening and relaxations of candidate slabs, 3 runs (at most 112 atoms): from 23 s (1 face) to 72 s (14 faces) on 16 vCPUs, summing to 2.1 min.", "r²SCAN relaxation in a fixed cell, 4 runs (cell with vacuum): from 14 s (12 atoms, 144 k-points, 4 steps) to 2.4 min (40 atoms, 36 k-points, 5 steps) on 16 vCPUs (Intel Xeon), summing to 3.7 min.", "r²SCAN single point, 5 runs: from 11 s (8 atoms, 1,782 k-points) to 89 s (40 atoms, 81 k-points, cell with vacuum) on 16 vCPUs (Intel Xeon), summing to 3.0 min.", "r²SCAN single point, 3 runs: from 14 s (4 atoms, 3,564 k-points) to 46 s (12 atoms, 324 k-points, cell with vacuum) on 4 vCPUs (Intel Xeon), summing to 97 s.", "Together these used 2.4 vCPU-hours.", "These runs were for 4 cuts of its faces together."]}}